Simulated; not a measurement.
{"formula": "NaCr3O8", "space_group": "C2/m", "property": "surface energy and band edges", "of": {"face": "(1 1 2)", "termination": "O, with O at 0.76 Å beneath it as cut"}, "method": {"name": "r²SCAN+U (U = 1 eV on Cr) on a slab, with HSE06 for the band edges that are marked so", "program": "dft", "known_error": "Magnets with a gap are untested, and on ten faces of other crystals ionisation energies were on average 0.8 eV too low in r²SCAN and 0.4 eV off in HSE06, and up to 1.7 and 1.1 too low. No slab in those tests had a U."}, "notes": ["The slab was started in the crystal's magnetic order, and no other was tried at the face.", "The band edges are the crystal's own, and leave out the face's states in the gap.", "The moments are sizes, for each element's outermost atoms, however deep those lie. Each is within a sphere whose radius is about 0.4 of its atom's shortest bond, so a change in that bond at the face changes the value by that alone.", "The cut isn't flat, but goes round some atoms.", "The cut breaks 7.0 Na–O (2.42 Å) and 3.5 Cr–O (1.96 Å) bonds per nm², for the two new faces together.", "With a U, the d or f electrons at a face may have several states, and no other was sought.", "The slab is bare and stoichiometric. A learned potential (PET-OMat) chose its cut and starting positions, from which r²SCAN+U relaxed it, with its middle held. A reconstruction may have been missed.", "The remaining notes are on the crystal's structure and ground state.", "In our tests on oxides, the gap in r²SCAN with a U missed measured ones by 0.5 eV on average, and was about as often too wide as too narrow.", "r²SCAN+U can choose the wrong magnetic order, or give one to a crystal that really has none."], "values": {"surface_energy_J_per_m2": 0.45, "ionisation_energy_eV": 7.51, "electron_affinity_eV": 5.59, "ionisation_energy_hse06_eV": 8.37, "electron_affinity_hse06_eV": 5.22, "gap_at_face_eV": 1.6, "filled_surface_states_above_valence_top_eV": 0.33, "tensile_surface_stress_averaged_over_directions_N_per_m": 0.2, "outer_atoms_move_out_from_slab_middle_A": {"O": 0.03}, "moment_within_spheres_of_topmost_atoms_μB": {"Cr": 0.03}, "their_moment_within_spheres_in_the_crystal_μB": {"Cr": 0.05}}, "structure": {"cell": {"a": 8.458, "b": 5.468, "c": 6.801, "beta": 89.5}, "sites": [["Na", "2a", 0, 0, 0], ["Cr", "2c", 0, 0, 0.5], ["Cr", "4i", 0.3608, 0, 0.274], ["O", "4i", 0.2263, 0, 0.4481], ["O", "4i", 0.2811, 0, 0.0637], ["O", "8j", 0.0274, 0.2478, 0.7061]], "relaxed_in": "r²SCAN+U (U = 1 eV on Cr)", "starting_structure": "a calculated one from the Materials Project", "slab": {"atoms": 144, "thickness_A": 16.4, "surface_cell": {"a": 10.07, "b": 11.44, "gamma": 85.2}}}, "ground_state": {"method": "r²SCAN+U", "program": "dft", "energy_above_hull_meV_per_atom": 0, "magnetic_order": "antiferromagnetic"}, "run_times": {"this_property": ["The learned potential PET-OMat, first guess at the structure, which DFT may not use (24 atoms): 10 s on 4 vCPUs (AMD EPYC).", "The learned potential PET-OMat, screening and relaxations of candidate slabs, 3 runs (at most 96 atoms): from 3.8 min (1 face) to 21 min (12 faces) on 16 vCPUs, summing to 31 min.", "r²SCAN+U relaxation in a fixed cell, 6 runs (spin-polarised, cell with vacuum): from 46 s (48 atoms, 8 k-points, 5 steps) to 3.9 min (144 atoms, 4 k-points, 6 steps) on 16 vCPUs (AMD EPYC), summing to 14 min.", "r²SCAN+U single point, 12 runs (spin-polarised): from 8 s (24 atoms, 40 k-points) to 2.3 min (144 atoms, 4 k-points, cell with vacuum) on 16 vCPUs (AMD EPYC), summing to 12 min.", "r²SCAN+U single point with band energies, 4 runs (spin-polarised): from 8 s (24 atoms, 24 k-points, bands at 1 k-point) to 4.9 min (144 atoms, 4 k-points, bands at 14 k-points, cell with vacuum) on 16 vCPUs (AMD EPYC), summing to 11 min.", "HSE06 single point with band energies (24 atoms, 24 k-points, bands at 4 k-points, spin-polarised): 50 s on 16 vCPUs (AMD EPYC).", "HSE06 single point, 3 runs (spin-polarised, cell with vacuum): from 2.8 min (48 atoms, 6 k-points) to 11 min (96 atoms, 4 k-points) on 16 vCPUs (AMD EPYC), summing to 24 min.", "Together these used 25 vCPU-hours.", "These runs were for 3 cuts of its faces together."]}}